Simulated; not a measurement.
{"formula": "Ba6Ca2RuIr3O18", "space_group": "Cm", "property": "orbital make-up of the electronic states", "method": {"name": "r²SCAN, with Löwdin's projections of the states", "program": "our DFT code", "known_error": "In our tests on 61 crystals, our DFT code and VASP agreed within 0.05 eV on a centre and 1 point on a share nine times in ten, but another choice of orbitals often changes a share by 10 to 60% of itself, and typically moves a centre by 0.1 eV, or by 0.3 for an early metal's d and 0.7 for a metal's p."}, "notes": ["Our DFT code projects the states on free atoms' orbitals, made orthogonal by Löwdin's method, and our own script averages over energy, so counts and shares are approximate.", "A shell's centre is the mean energy of the middle 80% of its filled states, over all its element's atoms, and its marks are the means around their 10% and 90% points. Its count includes its share of the bonds, so a formally empty shell has one too.", "What a shell has below the lowest energy that is counted, as in the 2s bands of N, O and F, is left out, so its count can be short.", "Energies are from the Fermi level, and states are counted down to −12 eV, or −17 for Ba 5p. A shell may have gaps between its marks, so its centre is a mean and needn't be a level. Weight in a distant band can pull a mark far out, and the centre too.", "Densities of states are of both spins, and are converged to about 5%, except beside narrow peaks and in dips. Those at the Fermi level are averaged over about 0.1 eV, so beside a steep edge they take in its tail.", "The rest of the states lies in shells that aren't named, such as most elements' outer s, or in no orbital, as between the atoms. Most metals' empty p shells aren't projected on, so their neighbours' counts and shares take in part of that weight.", "The empty d shells of Ba and Ca are projected on for the shares, and not for the counts.", "The d shells of Ba and Ca are wide enough to take in part of the neighbours' states, so their weight at the Fermi level can be too high.", "These states are calculated without spin–orbit coupling, which would split Ba 5p and Ir 5d.", "The remaining notes are on the crystal's structure and ground state.", "Without a U, r²SCAN can turn an insulating oxide or halide with moments into a metal.", "The magnetic orders were compared without spin–orbit coupling, which is strong on Ru and Ir, and can change which is lowest.", "r²SCAN can give a metal moments that are too large, or that the real one lacks, and can choose the wrong order."], "values": {"filled_shells": {"Ba 5p": {"electrons_per_atom": 5.9, "centre_eV": -12.27, "lower_mark_eV": -12.5, "upper_mark_eV": -11.7}, "Ru 4d": {"electrons_per_atom": 5.5, "centre_eV": -4.99, "lower_mark_eV": -6.9, "upper_mark_eV": -1.1}, "Ir 5d": {"electrons_per_atom": 6.3, "centre_eV": -4.8, "lower_mark_eV": -7.1, "upper_mark_eV": -0.5}, "O 2p": {"electrons_per_atom": 5.0, "centre_eV": -3.57, "lower_mark_eV": -6.4, "upper_mark_eV": -1.6}}, "states_at_the_fermi_level_per_eV_per_atom": 0.22, "mean_states_per_eV_per_atom_in_ranges_from_the_fermi_level": {"−1.5 to 0 eV": 0.33, "−0.3 to 0 eV": 0.27, "0 to 0.3 eV": 0.37, "0 to 1.5 eV": 0.2}, "shares_at_the_fermi_level_percent": {"Ir 5d": 46, "O 2p": 45, "Ba 5d": 4, "Ru 4d": 1, "Ca 3d": 1, "the rest": 3}, "states_at_the_fermi_level_per_eV_per_atom_of_its_element": {"Ba 5d": 0.045, "Ca 3d": 0.019, "Ru 4d": 0.091, "Ir 5d": 1.03, "O 2p": 0.17}}, "structure": {"cell": {"a": 10.208, "b": 5.911, "c": 14.608, "beta": 90.75}, "sites": [["Ba", "2a", 0, 0, 0], ["Ba", "2a", 0.002, 0, 0.6707], ["Ba", "2a", 0.3294, 0, 0.4926], ["Ba", "2a", 0.3358, 0, 0.1786], ["Ba", "2a", 0.6645, 0, 0.3347], ["Ba", "2a", 0.6706, 0, 0.8349], ["Ca", "2a", 0.6663, 0, 0.5821], ["Ca", "2a", 0.6679, 0, 0.0874], ["Ru", "2a", 0.3316, 0, 0.9274], ["Ir", "2a", 0.0043, 0, 0.2491], ["Ir", "2a", 0.3381, 0, 0.7444], ["Ir", "2a", 0.9947, 0, 0.4205], ["O", "2a", 0.1556, 0, 0.3398], ["O", "2a", 0.1855, 0, 0.8274], ["O", "2a", 0.4813, 0, 0.0022], ["O", "2a", 0.4962, 0, 0.6799], ["O", "2a", 0.8358, 0, 0.4897], ["O", "2a", 0.8557, 0, 0.1672], ["O", "4b", 0.0666, 0.2305, 0.4995], ["O", "4b", 0.0853, 0.2318, 0.1758], ["O", "4b", 0.248, 0.2334, 0.9917], ["O", "4b", 0.2616, 0.2314, 0.669], ["O", "4b", 0.4093, 0.2266, 0.8371], ["O", "4b", 0.4228, 0.2628, 0.3321]], "relaxed_in": "r²SCAN", "starting_structure": "a calculated one from the Materials Project"}, "ground_state": {"method": "r²SCAN", "program": "our DFT code", "energy_above_hull_meV_per_atom": 8, "magnetic_order": "antiferromagnetic"}, "notes_on_the_results": {"notes": ["Within 1.5 eV of the Fermi level the density of states, per eV and atom and averaged over about 0.1 eV, is highest (0.64) at −1.10 eV. It stays above half of that from −1.33 to −0.93 eV. Within 1.5 eV of the Fermi level it is lowest (0.000) at the upper end of that range.", "The remaining notes are on the crystal's structure and ground state.", "The crystal's relaxation began in space group P3m1 with 30 atoms in the primitive cell, and didn't keep that symmetry.", "Against the structure on which the magnetic orders were first compared, the lowest one's relaxation shifts atoms by up to 0.15 Å.", "Spin–orbit coupling takes the ground state's density of states at the Fermi level from 0.22 to 0.34 per eV per atom."]}, "run_times": {"this_property": ["Our DFT code, r²SCAN single point with density of states, 2 runs (60 atoms, 144 k-points, 1,008-point k-mesh for the density of states, spin-polarised): 76 min to 1.7 h each on 16 vCPUs (AMD EPYC).", "Of these, the runs added for the analysis of the shells (methods run: r²SCAN) used 27 vCPU-hours.", "Of these, the runs added for the analysis of the Fermi level (methods run: r²SCAN) used 20 vCPU-hours.", "A calculation may also rest on runs that weren't added for it."]}}